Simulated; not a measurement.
{"formula": "Ca5Sn2As6", "space_group": "Pbam", "property": "point defect", "of": {"defect": "Sn on Ca's site", "site": ["Ca", "4g", 0.1234, 0.2396, 0]}, "method": {"name": "DD-RSH-CAM supercell at one k-point, with the atoms held where r²SCAN+rVV10 left them after a search in PBEsol, and corrected for its size", "program": "VASP 6.6.1, with our DFT code for the band gap and the permittivities, and pydefect 0.10.1 for the correction"}, "notes": ["Charges from +2 to 0 were calculated, in a supercell of 78 atoms whose images lie 11.8 Å apart. There, at one mean-value k-point, away from Γ, VASP relaxed 13 defect structures with PBEsol, and then, with r²SCAN+rVV10, the best at each charge that the defect held. A relaxation stops, often at its first step in the second functional, once it is predicted to gain under 4 meV more in the first or 8 meV in the second, and that gain is counted. One that runs out of steps may have up to 50 meV left. The size correction (after Kumagai and Oba) uses a static permittivity of 18 to 21 by axis. Of three sites it is on the one that is lowest at a charge of +2, by 0.36 and 0.39 eV in PBEsol. Its other charges were started only there, and on another site its levels may differ.", "VASP then ran DD-RSH-CAM on three of the defect's structures and on the perfect cell, with the atoms held. Those are the states that were stable in r²SCAN or might become so, and the hybrid hasn't tested any other charge. The valence-band top is the perfect cell's highest level, moved by r²SCAN's step from its k-point to the true top, and the gap of 0.8 eV is DD-RSH-CAM's by our DFT code. These values leave out spin–orbit coupling, which hardly changes the ground state's gap. DD-RSH-CAM's share of exact exchange falls from 100% at short range to 9% at long range, which is the inverse of the crystal's electronic permittivity, and is half way between at 0.4 Å.", "Only the nearest neighbours are listed, so longer bonds may be left out."], "caution": "Some of these results are doubtful; see the notes after them.", "structure": {"cell": {"a": 11.806, "b": 13.577, "c": 4.124}, "sites": [["Ca", "2a", 0, 0, 0], ["Ca", "4g", 0.1234, 0.2396, 0], ["Ca", "4g", 0.128, 0.5656, 0], ["Sn", "4h", 0.2141, 0.8927, 0.5], ["As", "4g", 0.1259, 0.7982, 0], ["As", "4h", 0.0674, 0.3877, 0.5], ["As", "4h", 0.1693, 0.0808, 0.5]], "relaxed_in": "r²SCAN+rVV10", "starting_structure": "a calculated one from the Materials Project"}, "values": {"host_band_gap_eV": 0.84, "stable_charges": [0], "further_charges_may_be_stable": true, "transition_levels": []}, "ground_state": {"method": "r²SCAN+rVV10", "program": "our DFT code", "energy_above_hull_meV_per_atom": 0, "magnetic_order": "none"}, "notes_on_the_results": {"notes": ["A charge of +1 or +2 isn't counted, since its last carriers may belong to the host, and stay near the defect only in so small a cell. But it may be a real state of the defect.", "As the Fermi level rises through the gap, the defect's charge seems to go from +2 to +1, then 0. (+2/+1) isn't settled, and came out 0.05 eV above the valence-band top and 0.79 eV below the conduction-band bottom. (+1/0) isn't settled, and came out 0.17 eV above the valence-band top and 0.66 eV below the conduction-band bottom. No negative state was found to be stable in the gap.", "Counting from the valence-band top, the study from r²SCAN+rVV10's energies, in HSE06's gap of 0.8 eV, has no level in the gap.", "At a charge of +2, it has 6 As at 2.74 to 3.10 Å, 1 Ca at 3.41 Å and 2 Sn at 3.63 to 3.66 Å, where Ca had 6 As at 2.96 to 3.06 Å, 2 Sn at 3.50 Å and 1 Ca at 3.56 Å. At a charge of +1, with one unpaired electron and 48% of the atoms' spin on one Sn and two As, it has 6 As at 2.78 to 3.17 Å, 1 Ca at 3.41 Å and 2 Sn at 3.63 Å, where Ca had 6 As at 2.96 to 3.06 Å, 2 Sn at 3.50 Å and 1 Ca at 3.56 Å. At a charge of 0, it has 6 As at 2.84 to 3.22 Å, 1 Ca at 3.43 Å and 2 Sn at 3.59 Å, where Ca had 6 As at 2.96 to 3.06 Å, 2 Sn at 3.50 Å and 1 Ca at 3.56 Å.", "No run was made at a negative charge, since the search stops where PBEsol shows no level of the defect's own for more electrons, so such a state isn't ruled out. That near the valence-band top, and at so high a charge, (+2/+1) may not lie in the gap at all, given the error of the correction for the cell's size. Not every starting structure settled in the search for a distortion that traps an electron at a charge of +2, so a lower state at a charge of +1 may have been missed.", "The remaining notes are on the crystal's structure and ground state.", "At its size, the gap in r²SCAN+rVV10 is typically 20 to 40% too narrow, by our tests, and can be under half the real one."], "on_the_method": {"known_error": "This sort of defect wasn't checked systematically, but donors' levels deeper than 0.1 eV were 0.4 eV from measured ones on average, and anion vacancies' 0.2 eV."}}, "run_times": {"this_property": ["Our DFT code, r²SCAN DFPT permittivity and Born charges with their ground state (26 atoms, 72 k-points, further k-points of its own for the field's response): 5.9 min on 16 vCPUs (AMD EPYC).", "Our DFT code, RPA@r²SCAN dielectric matrix at one q-point with its ground state (26 atoms, 2 k-points, 2,757 empty bands, 100 eV screening cutoff): 3.1 min on 16 vCPUs (AMD EPYC).", "Our DFT code, DD-RSH-CAM single point (26 atoms, 24 k-points): 7.7 min on 32 vCPUs (Intel Xeon).", "Our DFT code, DD-RSH-CAM's screened stand-in single point with band energies (26 atoms, 24 k-points, bands at 7 k-points): 5.8 min on 32 vCPUs (AMD EPYC).", "Our DFT code, r²SCAN single point (26 atoms, 20 k-points): 49 s on 4 vCPUs (AMD EPYC).", "Our DFT code, r²SCAN single point (26 atoms, 72 k-points): 22 s on 16 vCPUs (AMD EPYC).", "Our DFT code, r²SCAN single point with band energies, 2 runs (26 atoms, 40 k-points): 20 s (bands at 21 k-points) and 45 s (bands at 75 k-points) on 16 vCPUs (AMD EPYC).", "Our DFT code, HSE06 single point with band energies (26 atoms, 24 k-points, bands at 7 k-points): 7.2 min on 32 vCPUs (AMD EPYC).", "Our DFT code, r²SCAN single point with band energies (26 atoms, 32 k-points, bands at 4 k-points): 47 s on 4 vCPUs (AMD EPYC).", "Our DFT code, r²SCAN DFPT Γ-point phonons, permittivity and Born charges with their ground state (26 atoms, 72 k-points, further k-points of its own for the field's response): 9.7 min on 16 vCPUs (AMD EPYC).", "pydefect, finite-size charge corrections, 12 runs: 2 to 3 s each on 4 vCPUs, summing to 29 s.", "Its runs, timed or not, include those on the perfect crystal, and the semilocal search for the defect's structures."]}}